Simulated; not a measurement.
{"formula": "Nb2PS10", "space_group": "P2_12_12", "property": "vacancy", "of": {"defect": "S vacancy", "site": ["S", "4c", 0.2001, 0.3869, 0.4196], "charge": 0}, "method": {"name": "r²SCAN+rVV10 supercell, relaxed in a fixed cell", "program": "dft", "known_error": "In 25 pure metals the vacancy's energy was 0.3 eV from the measured one on average and up to 1.1 eV off, and five vacancies other than O's in compounds with a gap were 0.2 to 1.1 eV too low; no alloy or metallic compound was checked, and of magnetic compounds only two oxides, whose O vacancies were 0.3 and 0.9 eV too high."}, "notes": ["It is in a supercell of 104 atoms that repeats every 14.4 Å.", "In the compound the chemical potential of S is at most its element's, and wherever it is lower, the vacancy costs less by as much.", "Only the neutral defect was calculated, though in a crystal with a gap a charged one may cost less.", "An element's sites are numbered in the order in which the structure lists them.", "The remaining notes are on the crystal's structure and ground state.", "The gap in r²SCAN+rVV10 is typically 20 to 30% too narrow, by our tests."], "structure": {"cell": {"a": 12.991, "b": 13.84, "c": 7.195}, "sites": [["Nb", "4c", 0.0827, 0.2457, 0.4394], ["Nb", "4c", 0.2093, 0.748, 0.4314], ["P", "4c", 0.0571, 0.6539, 0.1226], ["S", "4c", 0.0601, 0.6187, 0.3997], ["S", "4c", 0.0663, 0.8128, 0.6464], ["S", "4c", 0.0655, 0.8765, 0.3901], ["S", "4c", 0.0716, 0.5327, 0.9455], ["S", "4c", 0.0736, 0.2718, 0.0804], ["S", "4c", 0.1508, 0.357, 0.6815], ["S", "4c", 0.1704, 0.1074, 0.596], ["S", "4c", 0.1902, 0.7238, 0.0713], ["S", "4c", 0.2001, 0.3869, 0.4196], ["S", "4c", 0.2211, 0.1325, 0.3328]], "relaxed_in": "r²SCAN+rVV10", "starting_structure": "a measured one from the Crystallography Open Database"}, "values": {"formation_energy_with_its_atom_put_in_its_element_eV": 0.81, "the_same_with_no_atom_moved_eV": 1.44, "element_as": "orthorhombic S₈ (space group Fddd)", "change_of_net_moment_muB": 0.0}, "ground_state": {"method": "r²SCAN+rVV10", "program": "dft", "energy_above_hull_meV_per_atom": 0, "magnetic_order": "none"}, "notes_on_the_results": {"notes": ["Of the sites that DFT relaxed, the cheapest is S9.", "Relaxing moves the nearest atom, S, by 0.51 Å inwards.", "The crystal's gap in r²SCAN+rVV10 is 1.65 eV, and the vacancy leaves no level deep in it, and no free electrons or holes. Its empty levels lie down to about 0.1 eV under the conduction band.", "A learned potential (PET-OMat) gave DFT its first guesses, and found no other low minimum by pushing the atoms around this vacancy. From the undistorted crystal, DFT reached the same energy. Also relaxed: S6, at the same energy (its largest move is S's 1.52 Å); S7, 0.13 eV higher (its largest move is S's 0.46 Å); S4 from the undistorted crystal, 0.28 eV higher (its largest move is S's 0.77 Å and its shortest new contact is P–S at 2.20 Å); S3, 0.32 eV higher; S5, 0.52 eV higher; S8 from its first guess, 0.57 eV higher; S1, 0.79 eV higher; S4 from its first guess, 0.85 eV higher; S8 from a pushed guess, 1.10 eV higher. S10 and S2 don't count, since on relaxing a neighbour moves into the vacancy."]}, "run_times": {"this_property": ["The learned potential PET-OMat, relaxations of a supercell with a vacancy (103 atoms, 10 defect positions): 2.1 min on 16 vCPUs (AMD EPYC).", "r²SCAN+rVV10 relaxation in a fixed cell, 24 runs (3 k-points): from 31 s (103 atoms, 7 steps) to 3.1 min (103 atoms, spin-polarised, 13 steps) on 16 vCPUs (AMD EPYC), summing to 25 min.", "r²SCAN+rVV10 single point, 57 runs: from 13 s (103 atoms, 3 k-points) to 2.3 min (103 atoms, 3 k-points, spin-polarised) on 16 vCPUs (AMD EPYC), summing to 39 min.", "r²SCAN+rVV10 single point (52 atoms, 6 k-points): 19 s on 4 vCPUs (AMD EPYC).", "Together these used 18 vCPU-hours.", "Its runs, timed or not, include those on the perfect crystal, but not any shared ones behind its element's energy."]}}